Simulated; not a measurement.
{"material": "amorphous Co₇₃Y₁₉Hf₈", "nominal_atomic_percent": {"Co": 73.0, "Hf": 8.0, "Y": 19.0}, "how_its_cells_were_made": "The learned potential PET-OMat-S 1.0 cooled 4 melts of about 100 atoms (starting temperature 1800 to 2200 K) at 14 to 17 K/ps, with its pressure corrected to DFT's, to 45% of their starting temperature, and then to 300 K in a few ps. VASP, in r²SCAN at one k-point, with collinear spin from a ferromagnetic start, then relaxed each glass's atoms and volume at 0 K. So fast a quench leaves more disorder than a real glass has, and the composition may really crystallise or unmix.", "cell": "Number 1 of 4. One cell's values scatter about the glass's.", "atoms_in_the_cell": {"Co": 73, "Hf": 8, "Y": 19}, "structure": {"method": "A learned potential's quench, relaxed in r²SCAN by VASP.", "cubic_cell_side_angstrom": 11.485, "positions_angstrom": {"Co": [[5.7, 3.1, 2.79], [10.27, 4.9, 6.4], [7.46, 5.85, 11.29], [3.4, 8.4, 8.66], [1.44, 3.5, 3.8], [3.6, 4.5, 10.19], [6.65, 6.65, 5.47], [3.09, 8.35, 6.25], [6.63, 8.21, 3.36], [9.1, 2.2, 10.33], [4.88, 6.44, 9.62], [5.2, 7.7, 7.31], [3.56, 5.03, 3.67], [10.75, 2.35, 3.25], [0.13, 6.88, 10.37], [3.61, 2.54, 4.15], [3.3, 6.09, 7.76], [1.17, 7.39, 8.1], [3.37, 10.63, 1.94], [1.59, 7.57, 0.72], [1.29, 9.69, 2.88], [10.6, 6.16, 8.33], [7.54, 1.03, 8.88], [11.38, 3.03, 5.5], [7.89, 4.84, 6.4], [7.37, 8.71, 6.19], [5.48, 4.76, 0.11], [3.63, 8.39, 11.2], [9.89, 0.03, 8.02], [0.43, 1.02, 7.22], [5.68, 7.38, 0.2], [9.05, 6.94, 6.32], [5.21, 8.75, 5.12], [4.22, 3.56, 8.17], [10.37, 1.99, 0.7], [2.68, 1.09, 7.94], [7.95, 0.23, 6.64], [11.07, 8.1, 6.46], [9.34, 9.67, 6.56], [3.31, 4.22, 6.09], [7.79, 5.25, 3.93], [5.14, 10.45, 3.54], [0.16, 3.79, 1.53], [8.24, 10.04, 1.95], [1.15, 8.93, 5.04], [1.42, 8.91, 10.0], [4.48, 1.02, 2.54], [6.57, 2.13, 6.95], [3.59, 6.21, 0.63], [7.7, 9.06, 10.75], [1.9, 10.01, 0.43], [4.32, 6.42, 5.39], [1.37, 5.17, 11.46], [1.97, 2.22, 5.91], [6.16, 10.99, 9.91], [4.29, 1.9, 6.4], [0.59, 7.54, 2.98], [3.1, 2.17, 9.96], [5.65, 1.15, 4.64], [2.47, 6.63, 9.98], [8.77, 6.09, 1.85], [7.76, 10.11, 8.49], [9.26, 0.59, 2.37], [9.39, 7.07, 11.17], [7.72, 7.93, 1.26], [5.52, 8.81, 9.69], [3.01, 0.84, 0.34], [1.63, 5.59, 2.41], [6.89, 0.77, 2.38], [1.26, 2.89, 11.17], [5.1, 1.41, 8.75], [5.52, 5.38, 7.3], [11.04, 6.26, 1.22]], "Hf": [[5.66, 3.99, 5.16], [7.49, 10.63, 4.35], [5.87, 5.76, 2.44], [1.39, 10.06, 7.57], [8.44, 11.47, 11.26], [10.21, 4.59, 10.69], [5.76, 9.99, 0.99], [3.54, 10.81, 9.93]], "Y": [[10.71, 9.32, 0.98], [6.85, 3.85, 9.26], [9.47, 8.14, 3.86], [10.23, 9.02, 9.16], [2.93, 11.2, 4.85], [1.11, 0.95, 2.1], [3.26, 3.49, 1.41], [8.12, 3.43, 1.39], [9.59, 2.66, 7.69], [0.34, 0.6, 10.08], [10.44, 5.06, 3.72], [1.27, 4.1, 8.4], [1.41, 6.06, 5.49], [10.85, 11.37, 4.93], [7.64, 7.03, 8.67], [5.6, 1.76, 11.48], [8.3, 2.39, 4.57], [3.48, 7.97, 2.99], [5.28, 10.62, 7.13]]}}, "density": {"method": "The volume that VASP's r²SCAN gave after the learned potential's quench.", "known_error": "Against 31 measured amorphous metals it was 3% high on average, and its root-mean-square error in a change was 9%.", "g_per_cm3": 8.13}}